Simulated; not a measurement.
{"formula": "AuScSnS3", "space_group": "Cmcm", "property": "Mössbauer parameters", "of": {"nucleus": "119Sn"}, "method": {"name": "r²SCAN", "program": "dft", "known_error": "In our tests its isomer shifts missed 27 measured ones by 0.12 mm/s on average, and its splittings were typically a quarter off, and too large for tin(II)."}, "notes": ["The parameters are for atoms at rest. Velocities are for the γ ray of 23.87 keV. The splitting has the sign of eQVzz, for the excited level's tabulated quadrupole moment Q of −132 mb (Stone, IAEA, INDC(NDS)-0833, 2021).", "The isomer shift is against CaSnO₃ or SnO₂, from the density at the nucleus by a straight line that is fitted to the measured shifts of 27 sites. How well it ranks similar crystals hasn't been tested.", "Spin–orbit coupling is left out, which can move the gradients at and beside Au and Sn. In our tests it moved some heavy elements' by next to nothing, and Bi's in Bi₂Se₃ by over half."], "structure": {"cell": {"a": 3.824, "b": 14.033, "c": 10.024}, "sites": [["Au", "4c", 0, 0.3418, 0.25], ["Sc", "4a", 0, 0, 0], ["Sn", "4c", 0, 0.6839, 0.25], ["S", "4c", 0, 0.0511, 0.25], ["S", "8f", 0, 0.3751, 0.0217]], "relaxed_in": "r²SCAN", "starting_structure": "a calculated one from the Open Quantum Materials Database"}, "values": {"sites": {"Sn": {"isomer_shift_mm_per_s": 3.22, "quadrupole_splitting_mm_per_s": -1.07, "Vzz_1e21_V_per_m2": 11.9, "asymmetry": 0.73, "Vzz_axis": "along c"}}}, "ground_state": {"method": "r²SCAN", "program": "dft", "energy_above_hull_meV_per_atom": 39, "magnetic_order": "none"}, "notes_on_the_results": {"notes": ["By Löwdin's projections, Sn's valence shell holds 1.79 s and 1.79 p electrons, of which the p orbital along the axis of Vzz holds 0.51 electrons, and the two across it 0.64 each on average. These counts move charge from anions to cations, so they compare only between sites with like neighbours, and to about 0.03 electron. In our tests an imbalance of under 0.2 electron followed the gradient poorly. In a few test crystals an s electron was worth about +3.6 mm/s of shift, and a p electron −0.4.", "The remaining notes are on the crystal's structure and ground state.", "At its size, the gap in r²SCAN is typically 20 to 40% too narrow, by our tests, and can be under half the real one."]}, "run_times": {"this_property": ["r²SCAN single point with electric field gradients (12 atoms, 144 k-points): 15 s on 4 vCPUs (AMD EPYC).", "r²SCAN single point (12 atoms, 144 k-points): 20 s on 4 vCPUs (AMD EPYC).", "Together these used 2.3 vCPU-minutes."]}}